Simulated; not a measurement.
{"formula": "Na4V2O7", "space_group": "C2/m", "property": "spin–orbit splittings at the band edges", "method": {"name": "r²SCAN with spin–orbit coupling", "program": "dft", "known_error": "In our tests on 11 semiconductors with no atom heavier than tellurium, r²SCAN's split-off energies were typically 5% under the measured ones (in Carrier and Wei, arXiv:cond-mat/0403409), while its gaps are usually too narrow, and its spin splittings have had only one test against measurement (Sakano et al., arXiv:1205.3005)."}, "notes": ["The bands, and so the gap, were made self-consistent with spin–orbit coupling, with no atom moved.", "The crystal has an inversion, which with time reversal keeps every level twofold, so no band's spins are split.", "Coordinates of k are in the reciprocal axes of the conventional cell.", "The remaining notes are on the crystal's structure and ground state.", "In a chromate or an alkali metal's vanadate, the gap in r²SCAN can be too wide, as four were by 15 to 23% in our tests."], "structure": {"cell": {"a": 9.749, "b": 5.753, "c": 6.543, "beta": 97.72}, "sites": [["Na", "2a", 0, 0, 0], ["Na", "2c", 0, 0, 0.5], ["Na", "4i", 0.3081, 0, 0.3139], ["V", "4i", 0.3567, 0, 0.7949], ["O", "2b", 0, 0.5, 0], ["O", "4i", 0.2003, 0, 0.8758], ["O", "8j", 0.1236, 0.2621, 0.3469]], "relaxed_in": "r²SCAN", "starting_structure": "a guess, made by putting other elements into another crystal's structure, and relaxing or resizing it with learned potentials"}, "values": {"r²SCAN_gap_without_the_coupling_eV": 3.71, "r²SCAN_gap_with_the_coupling_eV": 3.71, "valence_top_at": "near k = (0.17, 0, −0.08)", "conduction_bottom_at": "zone-boundary point k = (1, 0, 0)", "valence_spin_splitting_meV": 0, "valence_spin_splitting_coefficient_α_eV_Å": 0, "conduction_spin_splitting_meV": 0, "conduction_spin_splitting_coefficient_α_eV_Å": 0}, "ground_state": {"method": "r²SCAN", "program": "dft", "energy_above_hull_meV_per_atom": 35, "magnetic_order": "none"}, "notes_on_the_results": {"notes": ["Without the coupling, neither edge is a threefold level that lies clear of the other bands, so no split-off energy is given.", "The remaining notes are on the crystal's structure and ground state.", "The crystal lies 35 meV per atom above another structure of this formula, one from the Materials Project in space group C2/c."]}, "run_times": {"this_property": ["r²SCAN+SOC single point with band energies (13 atoms, 48 k-points, with a search for the band edges over many further k-points): 11 s on 16 vCPUs (Intel Xeon)."]}}